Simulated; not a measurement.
{"formula": "Ca3Zn3Te2O12", "space_group": "Ia-3d", "property": "point defect", "of": {"defect": "Ca on Zn's site"}, "method": {"name": "HSE06 supercell at one k-point, with the atoms held where r²SCAN left them after a search in PBEsol, and corrected for its size", "program": "VASP 6.6.1, with our DFT code for the band gap and the permittivities, and pydefect 0.10.1 for the correction", "known_error": "This sort of defect wasn't checked systematically, but donors' levels deeper than 0.1 eV were 0.3 eV from measured ones on average, and anion vacancies' 0.5 eV; it binds localised holes less deeply than our study in r²SCAN, by up to 2 eV in the widest gaps."}, "notes": ["An electron that might trap itself beside it wasn't sought.", "The remaining notes are on the crystal's structure and ground state.", "The gap in r²SCAN is typically 20 to 30% too narrow, by our tests."], "caution": "Some of these results are doubtful; see the notes after them.", "values": {"stable_charges": null, "transition_levels": null}, "structure": {"cell": {"a": 12.575}, "sites": [["Ca", "24c", 0.125, 0, 0.25], ["Zn", "24d", 0.375, 0, 0.25], ["Te", "16a", 0, 0, 0], ["O", "96h", 0.0268, 0.0499, 0.6429]], "relaxed_in": "r²SCAN", "starting_structure": "a measured one from the Crystallography Open Database"}, "ground_state": {"method": "r²SCAN", "program": "our DFT code", "energy_above_hull_meV_per_atom": 0, "magnetic_order": "none"}, "notes_on_the_results": {"notes": ["Charges from +2 to −2 were calculated, in a supercell of 80 atoms whose images lie 10.9 Å apart. There, at one mean-value k-point, away from Γ, VASP relaxed 14 defect structures with PBEsol, and then, with r²SCAN, the best at each charge that the defect held. A relaxation stops, often at its first step in the second functional, once it is predicted to gain under 4 meV more in the first or 8 meV in the second, and that gain is counted. One that runs out of steps may have up to 50 meV left. The size correction (after Kumagai and Oba) uses a static permittivity of 10.1.", "VASP then ran HSE06 on two of the defect's structures and on the perfect cell, with the atoms held. Those are the states that were stable in r²SCAN or might become so, and the hybrid hasn't tested any other charge. The valence-band top is the perfect cell's highest level, moved by r²SCAN's step from its k-point to the true top, and the gap of 4.2 eV is HSE06's by our DFT code. These values leave out spin–orbit coupling, which hardly changes the ground state's gap.", "Its levels in HSE06 aren't settled, since the study in r²SCAN, with self-interaction taken out, traps a hole on it, and the hybrid binds it less than that study does, and by under 0.6 eV if at all, on a structure from that study.", "Counting from the valence-band top, the study from r²SCAN's energies, in the same gap, has (+1/0) at 0.75 eV. That study's energy at a charge of +1 isn't plain r²SCAN's, whose self-interaction tends to spread a carrier. The trapped hole's energy is taken from its orbital, as calculated in the same structure without that carrier.", "These further numbers aren't settled. By HSE06's own states, at +1 and 0, (+1/0) lies 0.34 eV above the valence-band top."]}, "run_times": {"this_property": ["Our DFT code, r²SCAN single point (80 atoms, 3×3×3 k-mesh): 11 s on 16 vCPUs (AMD EPYC).", "Our DFT code, HSE06 single point (80 atoms, 2×2×2 k-mesh): 2.8 min on 32 vCPUs (AMD EPYC).", "Our DFT code, r²SCAN single point with band energies (80 atoms, 3×3×3 k-mesh, bands at 4 k-points): 17 s on 16 vCPUs (AMD EPYC).", "Our DFT code, r²SCAN DFPT Γ-point phonons, permittivity and Born charges with their ground state (80 atoms, 3×3×3 k-mesh, further k-points of its own for the field's response): 24 min on 16 vCPUs (Intel Xeon).", "pydefect, finite-size charge corrections, 15 runs: 1 to 3 s each on 4 vCPUs, summing to 30 s.", "Its runs, timed or not, include those on the perfect crystal, and the semilocal search for the defect's structures."]}}